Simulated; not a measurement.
{"formula": "NaNiCo3O8", "space_group": "C2/m", "property": "electric field gradients and quadrupole couplings", "method": {"name": "r²SCAN+U (U = 2.4 eV on Ni and 2.3 eV on Co)", "program": "our DFT code", "known_error": "In our tests on 74 crystals, none a known magnet or with a U, 83 quadrupole couplings lay typically 10% from the measured ones, but small ones can be far off, and in four salts with nearly degenerate d orbitals Fe's Mössbauer splittings were mostly 1.6 to 3 times too large."}, "notes": ["The gradients are for atoms at rest. Vzz is the tensor's principal value of largest size. A coupling is the size of eQVzz/h, for the isotope's tabulated quadrupole moment Q (Stone, IAEA, INDC(NDS)-0833, 2021). A site's number counts its element's sites in the structure's order.", "The gradient at Ni is less sure than the known error says. In our repeats of gradients over 0.3 × 10²¹ V/m² that passed our other checks, our DFT code's and VASP's sizes differed by over a quarter at 17 of 48 sites of Ni and 12 of 44 of Ir, against 4% of all others.", "The gradients are those of the magnetic state, whose order, uneven filling of the orbitals or slight distortion can give a site a gradient or an asymmetry that the structure's symmetry forbids. Where it makes a site's atoms differ, the largest is given. An NQR line leaves out the hyperfine field of that order, which would split it.", "The remaining notes are on the crystal's structure and ground state.", "In our tests on oxides, the gap in r²SCAN with a U missed measured ones by 0.5 eV on average, and was about as often too wide as too narrow.", "r²SCAN+U can choose the wrong magnetic order, or give one to a crystal that really has none."], "caution": "The crystal's structure or ground state is in some doubt; see the notes after the results.", "structure": {"cell": {"a": 9.675, "b": 5.59, "c": 6.435, "beta": 119.07}, "sites": [["Na", "2a", 0, 0, 0], ["Ni", "2c", 0, 0, 0.5], ["Co", "2d", 0, 0.5, 0.5], ["Co", "4f", 0.25, 0.25, 0.5], ["O", "4i", 0.2202, 0, 0.6689], ["O", "4i", 0.2758, 0, 0.3306], ["O", "8j", 0.0293, 0.2454, 0.3296]], "relaxed_in": "r²SCAN+U (U = 2.4 eV on Ni and 2.3 eV on Co)", "starting_structure": "a calculated one, made by putting other elements into a structure from the Materials Project or the Crystallography Open Database and relaxing it with the learned potential PET-OMat"}, "values": {"sites": {"Na": {"Vzz_1e21_V_per_m2": -0.91, "asymmetry": 0.26, "Vzz_axis": "at 37° to its shortest bond (to O)", "isotope": "23Na", "quadrupole_coupling_size_MHz": 2.3, "highest_NQR_line_MHz": 1.16}, "Ni": {"Vzz_1e21_V_per_m2": -1.5, "asymmetry": 0.01, "isotope": "61Ni", "quadrupole_coupling_size_MHz": 5.87, "highest_NQR_line_MHz": 2.93}, "Co1": {"Vzz_1e21_V_per_m2": 1.26, "asymmetry": 0.66, "isotope": "59Co", "quadrupole_coupling_size_MHz": 12.8, "highest_NQR_line_MHz": 2.61}, "Co2": {"Vzz_1e21_V_per_m2": 14.0, "asymmetry": 0.37, "isotope": "59Co", "quadrupole_coupling_size_MHz": 142, "highest_NQR_line_MHz": 30.1}, "O1": {"Vzz_1e21_V_per_m2": -3.46, "asymmetry": 0.52, "isotope": "17O", "quadrupole_coupling_size_MHz": 2.14, "highest_NQR_line_MHz": 0.614}, "O2": {"Vzz_1e21_V_per_m2": -3.25, "asymmetry": 0.78, "isotope": "17O", "quadrupole_coupling_size_MHz": 2.01, "highest_NQR_line_MHz": 0.553}, "O3": {"Vzz_1e21_V_per_m2": -4.67, "asymmetry": 0.73, "isotope": "17O", "quadrupole_coupling_size_MHz": 2.89, "highest_NQR_line_MHz": 0.799}}}, "ground_state": {"method": "r²SCAN+U", "program": "our DFT code", "energy_above_hull_meV_per_atom": 51, "magnetic_order": "antiferromagnetic"}, "notes_on_the_results": {"notes": ["The remaining notes are on the crystal's structure and ground state.", "The electrons with a U may settle in several states, and this is the lowest that a search found in this cell."]}, "run_times": {"this_property": ["Our DFT code, r²SCAN+U single point with electric field gradients (13 atoms, 240 k-points, spin-polarised): 48 s on 16 vCPUs (Intel Xeon)."]}}